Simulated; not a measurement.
{"material": "amorphous SiO₂/largely crystalline HfO₂ with an oxide layer of 75% Be and 25% Sr", "family": "dipole layers between amorphous silica and largely crystalline hafnia", "design": {"dopant": "Be", "codopant": "Sr", "share": 25}, "added_cations_1e14_per_cm2": {"Be": 5.44, "Sr": 1.81}, "method": "Learned potentials made this structure. NEP89 quenched the two films, and PET-MAD relaxed them, and then, with every mass set to 25 u, melted the middle of the stack at 5000 K, held it at 3200 K for 4.5 ps, cooled it to 1400 K in 9 ps and then to 100 K, and relaxed it. r²SCAN at 500 eV (PAW, Γ point, dipole correction) then relaxed it for up to 12 steps, towards 0.12 eV/Å. Atoms tagged 0 stayed where the potentials put them, and those tagged 2 moved as one body. The undoped stacks' and crystalline oxides' values were calculated beforehand in the DFT code, with the same PAW files. A threshold shift is the vacuum step of a blank, which is the same stack with a layer of HfO₂, less this stack's.", "check_against_measurements": "This method missed its check: for six elements, differences between mean shifts were 0.32 V off, where 0.25 was allowed and predicting no change gives 0.44. That supports a large change's direction, and not its size. The other quantities are unchecked. No measured shift was compared for Be. Measured with Sr alone, in other stacks: the most negative of five caps of unknown dose (Kirsch et al., Applied Physics Letters, 2008), whose shifts were 0.25 to 0.6 V in size (Sivasubramani et al., VLSI Symposium 2007).", "limits": "There is no silicon channel, gate metal or fixed charge, and the layer was put at the interface by hand. The potentials have no explicit long-range electrostatics. PET-MAD's energies favour large dipoles more than r²SCAN's do, so it probably exaggerates differences between layers. The slab's free faces can set its gap. The melt's height is fixed by an assumed volume for each oxide, which the added thickness mostly repeats.", "note": "This is one small glass. Its step scatters from glass to glass by 0.6 to 1.2 V, depending on the layer, so only the mean of many is a prediction. A state's shares are as the DFT code divides it among the atoms, and another division would give other shares.", "zero_of_the_shifts": "The blank only adds HfO₂ to HfO₂, which should shift nothing, yet its vacuum step lies 0.26 ± 0.05 V from that of the stack with no layer, for an unknown cause. So the zero of these shifts is unsure by about that much, and those from the blank were mostly more negative than the measured ones.", "threshold_shift_of_all_cells_V": {"mean": -0.321, "standard_error": 0.072, "cells": 128, "mean_from_the_stack_with_no_layer": -0.056}, "r2SCAN": {"vacuum_step_hafnia_less_silica_eV": -1.349, "slab_gap_eV": 3.459, "highest_filled_state_shares": {"Si": 0.04, "O": 0.92, "Hf": 0.03, "Be": 0.01, "Sr": 0.0}, "lowest_empty_state_shares": {"Si": 0.0, "O": 0.49, "Hf": 0.5, "Be": 0.0, "Sr": 0.0}, "threshold_shift_V": 0.189, "largest_force_left_eV_per_angstrom": 0.119, "dopants": {"Be": {"effective_coordination_number": 3.19, "oxygen_bond_angstrom": 1.585, "share_of_its_oxygens_on_Si": 0.39, "share_of_its_oxygens_on_Hf": 0.67}, "Sr": {"effective_coordination_number": 5.7, "oxygen_bond_angstrom": 2.521, "share_of_its_oxygens_on_Si": 0.5, "share_of_its_oxygens_on_Hf": 0.75}}, "Si_O_Si_bridges": 42, "oxygens_on_one_Si": 12, "O_O_bonds": 0}, "structure_from_the_learned_potentials": {"cell_angstrom": [10.5, 10.5, 28.0], "elements": "Si Si O O Si O Si O Si Si O O O O O O Si O O Si O O Si O O O O O Si O O O O Si O O Si Si O O Si O Si Si O O Si Si O O O O O O Si O O O O O O O Si O O Si O Si Si O O Si O O O O O O Hf O Hf O O O Hf O O O O O O O Hf O O Hf O O O Hf O Hf Hf Hf Hf O Hf O Hf Hf O Hf O O O O O Hf O O Hf Hf O O Hf Hf O O O O O O O O O Hf Hf O O O Hf O Hf Hf O Be O Be O Be O Sr Sr Be Be O O O O Be", "tags": "0101000011100001110111100100111111100110000111000101011000111001111011102221111221112111112212221111212212212112212121122121211112111222112111121111111111111111", "positions_angstrom": [[4.026, 0.804, 5.992], [5.658, 4.625, 13.791], [7.85, 9.579, 5.146], [8.129, 5.738, 9.642], [6.425, 9.243, 5.903], [7.815, 1.216, 8.36], [9.622, 6.257, 5.821], [5.628, 2.714, 8.639], [5.13, 7.839, 10.775], [2.114, 1.68, 11.118], [2.177, 5.632, 11.772], [0.784, 2.546, 5.301], [5.471, 4.987, 5.352], [0.204, 5.222, 5.12], [9.85, 6.064, 7.44], [6.145, 7.562, 9.535], [6.898, 2.088, 9.398], [1.553, 9.774, 9.162], [6.724, 6.075, 7.413], [6.7, 6.154, 9.014], [10.206, 4.281, 9.341], [3.556, 3.942, 10.168], [10.45, 3.422, 12.485], [9.876, 7.841, 5.474], [8.093, 5.905, 5.311], [4.98, 9.489, 10.823], [2.8, 4.302, 5.24], [1.184, 4.244, 7.314], [8.862, 4.429, 10.206], [6.267, 1.243, 10.619], [1.471, 6.231, 9.182], [2.41, 1.672, 9.508], [4.447, 4.597, 12.731], [4.643, 3.997, 8.981], [5.67, 5.076, 9.585], [3.598, 0.368, 7.525], [8.024, 10.09, 8.269], [2.188, 6.743, 10.549], [5.7, 7.385, 12.174], [4.524, 2.376, 5.836], [1.084, 0.961, 5.604], [5.212, 10.276, 5.519], [9.383, 9.387, 5.716], [8.5, 8.868, 11.079], [6.199, 3.11, 14.011], [3.282, 1.76, 12.29], [1.238, 4.073, 5.702], [2.177, 0.593, 8.314], [4.113, 4.438, 7.493], [5.42, 0.395, 13.032], [6.049, 7.687, 5.505], [3.72, 7.158, 10.31], [2.629, 0.649, 5.123], [8.137, 9.242, 9.576], [6.027, 10.472, 11.551], [6.734, 9.429, 7.506], [9.28, 9.691, 7.321], [1.032, 0.646, 7.192], [7.892, 3.16, 10.049], [0.992, 2.787, 11.429], [1.416, 8.026, 11.145], [10.432, 10.447, 5.022], [4.257, 4.004, 5.935], [7.497, 9.901, 11.926], [6.931, 5.65, 13.685], [0.989, 9.505, 10.667], [9.954, 9.572, 11.208], [0.467, 5.274, 8.334], [3.787, 0.599, 13.371], [8.322, 7.414, 11.602], [1.549, 0.233, 11.52], [6.55, 6.152, 5.818], [5.493, 9.888, 22.166], [7.959, 8.468, 20.823], [2.944, 10.011, 22.279], [7.529, 2.421, 19.077], [0.956, 2.013, 15.948], [0.194, 1.29, 20.184], [9.868, 3.141, 15.389], [10.467, 10.039, 22.322], [9.795, 1.465, 21.969], [6.361, 7.118, 16.353], [0.255, 8.311, 20.329], [10.483, 4.537, 20.096], [9.562, 4.802, 21.836], [9.728, 2.363, 13.47], [1.698, 4.707, 16.563], [7.279, 7.026, 18.843], [9.59, 2.727, 17.605], [4.043, 3.986, 17.764], [3.055, 6.669, 22.206], [7.983, 4.617, 20.652], [5.567, 2.959, 18.763], [0.559, 3.128, 22.115], [8.428, 6.494, 22.297], [6.715, 10.073, 20.596], [4.332, 9.644, 17.872], [8.183, 2.063, 15.573], [5.485, 4.543, 20.216], [1.846, 8.578, 14.701], [5.523, 1.412, 20.36], [2.753, 8.387, 17.862], [4.198, 8.351, 21.717], [1.888, 3.124, 20.59], [5.866, 8.521, 17.914], [2.711, 8.378, 20.303], [1.6, 10.074, 20.672], [9.441, 5.15, 15.61], [4.25, 1.165, 21.97], [7.933, 1.003, 17.397], [1.637, 6.624, 18.522], [9.62, 8.144, 21.874], [0.368, 6.554, 22.178], [5.463, 8.433, 20.062], [2.789, 4.916, 20.362], [0.813, 4.28, 13.59], [5.776, 1.855, 22.978], [5.206, 5.561, 17.064], [9.018, 7.811, 16.666], [8.646, 3.074, 22.678], [6.924, 6.443, 20.779], [8.705, 4.129, 18.721], [8.034, 0.984, 21.248], [9.482, 5.885, 18.147], [4.318, 5.052, 21.871], [7.946, 6.689, 15.212], [6.993, 10.4, 15.867], [0.108, 9.528, 14.932], [0.959, 8.245, 16.732], [3.474, 3.129, 22.04], [1.696, 10.158, 18.538], [3.276, 8.122, 15.954], [1.793, 2.91, 18.542], [5.547, 6.881, 22.153], [2.728, 1.26, 20.448], [1.682, 6.578, 20.608], [5.999, 1.508, 15.154], [7.092, 10.06, 18.591], [6.006, 4.407, 22.657], [6.782, 4.497, 17.814], [0.736, 1.302, 17.827], [7.882, 8.056, 13.955], [0.488, 6.254, 16.815], [6.836, 2.922, 21.738], [9.681, 0.006, 17.267], [1.35, 5.712, 13.171], [4.852, 4.961, 15.211], [2.472, 4.02, 17.72], [2.966, 9.754, 13.497], [7.166, 7.2, 12.687], [9.392, 4.407, 11.748], [8.786, 10.447, 13.946], [2.862, 3.498, 14.748], [8.561, 7.111, 18.008], [3.559, 4.677, 11.514], [5.843, 1.938, 17.072], [1.265, 6.754, 14.251], [4.391, 6.993, 18.145], [3.984, 1.337, 14.814], [10.112, 9.112, 16.415]]}, "structure_after_r2SCAN": {"cell_angstrom": [10.5, 10.5, 28.0], "elements": "Si Si O O Si O Si O Si Si O O O O O O Si O O Si O O Si O O O O O Si O O O O Si O O Si Si O O Si O Si Si O O Si Si O O O O O O Si O O O O O O O Si O O Si O Si Si O O Si O O O O O O Hf O Hf O O O Hf O O O O O O O Hf O O Hf O O O Hf O Hf Hf Hf Hf O Hf O Hf Hf O Hf O O O O O Hf O O Hf Hf O O Hf Hf O O O O O O O O O Hf Hf O O O Hf O Hf Hf O Be O Be O Be O Sr Sr Be Be O O O O Be", "tags": "0101000011100001110111100100111111100110000111000101011000111001111011102221111221112111112212221111212212212112212121122121211112111222112111121111111111111111", "positions_angstrom": [[4.026, 0.804, 5.992], [5.759, 4.778, 13.792], [7.85, 9.579, 5.146], [8.133, 5.755, 9.65], [6.425, 9.243, 5.903], [7.815, 1.216, 8.36], [9.622, 6.257, 5.821], [5.628, 2.714, 8.639], [5.175, 7.878, 10.772], [2.18, 1.748, 11.097], [2.247, 5.692, 11.779], [0.784, 2.546, 5.301], [5.471, 4.987, 5.352], [0.204, 5.222, 5.12], [9.85, 6.064, 7.44], [6.164, 7.586, 9.519], [6.914, 2.107, 9.39], [1.58, 9.787, 9.172], [6.724, 6.075, 7.413], [6.708, 6.168, 9.011], [10.212, 4.282, 9.338], [3.59, 3.947, 10.191], [10.533, 3.505, 12.476], [9.876, 7.841, 5.474], [8.093, 5.905, 5.311], [5.028, 9.525, 10.845], [2.8, 4.302, 5.24], [1.184, 4.244, 7.314], [8.875, 4.45, 10.208], [6.309, 1.275, 10.626], [1.474, 6.239, 9.197], [2.417, 1.704, 9.478], [4.55, 4.698, 12.723], [4.654, 4.003, 8.979], [5.672, 5.094, 9.58], [3.598, 0.368, 7.525], [8.024, 10.09, 8.269], [2.221, 6.784, 10.542], [5.772, 7.425, 12.163], [4.524, 2.376, 5.836], [1.084, 0.961, 5.604], [5.212, 10.276, 5.519], [9.383, 9.387, 5.716], [8.55, 8.902, 11.086], [6.289, 3.265, 14.056], [3.364, 1.843, 12.253], [1.238, 4.073, 5.702], [2.177, 0.593, 8.314], [4.113, 4.438, 7.493], [5.514, 0.491, 13.031], [6.049, 7.687, 5.505], [3.754, 7.209, 10.309], [2.629, 0.649, 5.123], [8.164, 9.268, 9.588], [6.084, 10.509, 11.559], [6.734, 9.429, 7.506], [9.28, 9.691, 7.321], [1.032, 0.646, 7.192], [7.911, 3.18, 10.04], [1.068, 2.865, 11.424], [1.462, 8.073, 11.157], [10.432, 10.447, 5.022], [4.257, 4.004, 5.935], [7.549, 9.931, 11.932], [7.054, 5.782, 13.694], [1.033, 9.556, 10.685], [9.999, 9.621, 11.22], [0.467, 5.274, 8.334], [3.896, 0.738, 13.372], [8.389, 7.434, 11.582], [1.596, 0.304, 11.512], [6.55, 6.152, 5.818], [5.703, 10.094, 22.148], [8.169, 8.674, 20.805], [3.154, 10.217, 22.261], [7.727, 2.631, 19.067], [1.123, 2.199, 15.93], [0.395, 1.502, 20.161], [10.01, 3.301, 15.374], [10.677, 10.245, 22.304], [10.005, 1.671, 21.951], [6.535, 7.288, 16.321], [0.463, 8.506, 20.316], [10.682, 4.715, 20.076], [9.772, 5.008, 21.818], [9.844, 2.446, 13.478], [1.883, 4.891, 16.572], [7.476, 7.219, 18.819], [9.767, 2.91, 17.581], [4.228, 4.179, 17.766], [3.265, 6.875, 22.189], [8.193, 4.823, 20.634], [5.757, 3.155, 18.749], [0.769, 3.334, 22.098], [8.638, 6.7, 22.279], [6.925, 10.279, 20.578], [4.529, 9.85, 17.851], [8.312, 2.235, 15.569], [5.697, 4.734, 20.204], [1.984, 8.699, 14.69], [5.733, 1.618, 20.342], [2.944, 8.602, 17.842], [4.408, 8.557, 21.699], [2.098, 3.33, 20.572], [6.064, 8.731, 17.876], [2.921, 8.584, 20.285], [1.81, 10.28, 20.655], [9.603, 5.3, 15.619], [4.46, 1.371, 21.952], [8.122, 1.191, 17.387], [1.836, 6.819, 18.503], [9.83, 8.35, 21.856], [0.578, 6.76, 22.16], [5.663, 8.643, 20.043], [2.999, 5.122, 20.344], [0.875, 4.391, 13.585], [5.986, 2.061, 22.96], [5.376, 5.762, 17.044], [9.189, 7.99, 16.636], [8.856, 3.28, 22.66], [7.134, 6.649, 20.761], [8.894, 4.331, 18.702], [8.244, 1.19, 21.23], [9.675, 6.082, 18.14], [4.528, 5.258, 21.853], [8.121, 6.853, 15.192], [7.159, 10.553, 15.877], [0.248, 9.663, 14.898], [1.136, 8.441, 16.725], [3.684, 3.335, 22.022], [1.889, 10.367, 18.525], [3.447, 8.326, 15.936], [1.987, 3.097, 18.525], [5.757, 7.087, 22.135], [2.938, 1.466, 20.43], [1.892, 6.784, 20.59], [6.129, 1.643, 15.178], [7.282, 10.261, 18.577], [6.216, 4.613, 22.64], [6.96, 4.687, 17.785], [0.914, 1.498, 17.814], [8.036, 8.178, 13.909], [0.684, 6.443, 16.804], [7.046, 3.128, 21.72], [9.861, 0.187, 17.251], [1.446, 5.812, 13.183], [4.956, 5.17, 15.196], [2.662, 4.218, 17.723], [3.072, 9.897, 13.489], [7.247, 7.248, 12.681], [9.432, 4.443, 11.743], [8.917, 10.568, 13.906], [2.992, 3.662, 14.76], [8.753, 7.298, 17.982], [3.637, 4.73, 11.514], [6.003, 2.098, 17.084], [1.424, 6.844, 14.286], [4.585, 7.203, 18.125], [4.101, 1.493, 14.803], [10.278, 9.291, 16.397]]}, "run_times": ["melt and quench of 2 cells with the learned potential PET-MAD, 64 runs (160 atoms): 2,404 to 5,234 s each on 4 vCPUs (AMD EPYC, Intel Xeon).", "r²SCAN relaxation, 128 runs (160 atoms): 104 to 851 s each on 16 vCPUs (AMD EPYC, Intel Xeon).", "HSE06 single point, 4 runs (160 atoms): 372 to 573 s each on 16 vCPUs (AMD EPYC, Intel Xeon)."]}